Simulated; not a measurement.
{"formula": "Nd2Zr2O7", "space_group": "Fd-3m", "property": "sound speeds, the Debye temperature, and rough estimates of the thermal conductivity", "method": {"name": "Christoffel's equation for sound, starting from the crystal as relaxed in revPBE", "program": "dft", "run_in": "revPBE", "by_quantity": ["Debye temperature, longitudinal speed of sound, transverse speed of sound: revPBE, from the elastic constants"], "in_general": "The elastic constants, from strained cells in the ground state's own method, give the speeds and the Debye temperature. Cahill's model gives the conductivity of a glass, and Slack's formula a rough one for the crystal, with no scattering calculated and the anharmonicity guessed from Poisson's ratio. In our test on 51 measured crystals, with r²SCAN's elastic constants, Slack's was typically off by a factor of 2.6, either way. The ground state's own program gives the stresses. Our own scripts fit the elastic constants to them, and apply the published formulas.", "caveats": ["Our PAW files hold the 4f electrons of Nd in the core, as those of a trivalent ion, so its 4f moments and levels are left out unless a method treats that shell by name."]}, "values": {"longitudinal_sound_speed_of_a_polycrystal_in_km/s": 6.59, "shear_sound_speed_of_a_polycrystal_in_km/s": 3.71, "Debye_mean_of_the_sound_speeds_in_km/s": 4.13, "highest_sound_speed_in_any_direction_in_km/s": 6.62, "lowest_sound_speed_in_any_direction_in_km/s": 3.68, "acoustic_impedance_of_a_polycrystal_in_MRayl": 40.2, "Debye_temperature_from_the_elastic_constants_in_K": 505, "least_lattice_thermal_conductivity_at_300_K_by_Cahill's_model_in_W/(m_K)": 1.1, "lattice_thermal_conductivity_at_300_K_by_Slack's_formula_in_W/(m_K)": 8.8}, "structure": {"origin_choice": 2, "cell": {"a": 10.824}, "sites": [["Nd", "16c", 0, 0, 0], ["Zr", "16d", 0.5, 0.5, 0.5], ["O", "8a", 0.125, 0.125, 0.125], ["O", "48f", 0.4164, 0.125, 0.125]], "relaxed_in": "revPBE", "starting_structure": "a measured one from the Crystallography Open Database"}, "notes_on_the_results": {"notes": ["Sound, from the elastic constants by the DFT code's revPBE: in a polycrystal 6.59 km/s lengthwise and 3.71 in shear, from a bulk modulus of 153 GPa, a shear modulus of 84.0 GPa and a density of 6.11 g/cm³. Its acoustic impedance is 40.2 MRayl.", "The three waves' speeds in km/s are 6.62, 3.68 and 3.68 along a. Over all directions they range from 3.68 to 6.62.", "Debye temperature: 505 K, from a mean speed of 4.13 km/s, which is over the single crystal's directions and weights the slowest waves most.", "Cahill's model gives 1.10 W/(m K) at 300 K for the conductivity that its lattice would have as a glass, which is roughly the least that it could have.", "Slack's formula gives 8.8 W/(m K) at 300 K, for 22 atoms in the primitive cell and a Grüneisen parameter of 1.59, which is only guessed from Poisson's ratio, 0.27. No scattering of phonons was calculated."]}, "run_times": {"this_calculation": ["revPBE relaxation in a fixed cell for the elastic constants, 2 runs (22 atoms, 4×4×4 k-mesh): 14 s (4 steps) and 21 s (5 steps) on 16 vCPUs."]}}